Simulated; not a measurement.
{"formula": "CdIn2Te4", "space_group": "I-4", "property": "the gap in a hybrid made for molecules, with unscreened exchange at long range", "method": {"name": "a long-range corrected hybrid, starting from the crystal as relaxed in r²SCAN+rVV10", "program": "dft", "settings": {"hybrid": "CAM-B3LYP"}, "run_in": "CAM-B3LYP", "as_run": ["The DFT code calculated the crystal as relaxed in r²SCAN+rVV10, with no atom moved, in CAM-B3LYP, which has 19% exact exchange at short range and 65% at long range, with parameters fitted to molecules."], "in_general": "CAM-B3LYP (Yanai et al., 2004) and LC-ωPBE (Vydrov and Scuseria, 2006) lack a crystal's screening. Spin–orbit coupling and zero-point motion are left out. Allowing for those, in our tests CAM-B3LYP's gaps were 1 to 3 eV too wide in semiconductors and main-group oxides, and LC-ωPBE's 4 to 5, reaching 5 and 7 with partly filled d shells. CAM-B3LYP was within about 1 eV in alkali halides and alkaline-earth fluorides. The DFT code gives the levels and the moments. Our own scripts find the band edges, taking levels between the k-mesh's points from a like hybrid of shorter range.", "caveats": ["Spin–orbit coupling, which is left out, may narrow this gap. In our tests on 257 tellurides, pooled over methods from PBE and r²SCAN to hybrids and G₀W₀, it took 0.2 eV off the gap in the median, and up to 0.6."]}, "notes": ["The DFT code calculated the crystal as relaxed in r²SCAN+rVV10, with no atom moved, in CAM-B3LYP, which has 19% exact exchange at short range and 65% at long range, with parameters fitted to molecules."], "structure": {"cell": {"a": 6.292, "c": 12.475}, "sites": [["Cd", "2a", 0, 0, 0], ["In", "2b", 0, 0, 0.5], ["In", "2c", 0, 0.5, 0.25], ["Te", "8g", 0.2236, 0.2721, 0.6376]], "relaxed_in": "r²SCAN+rVV10", "starting_structure": "a measured one from the Crystallography Open Database"}, "values": {"band_gap_by_CAM-B3LYP_in_eV": 3.94}, "notes_on_the_results": {"notes": ["Band gap (CAM-B3LYP): 3.94 eV, direct, at Γ. Spin–orbit coupling, which is left out, may narrow this gap. In our tests on 257 tellurides, pooled over methods from PBE and r²SCAN to hybrids and G₀W₀, it took 0.2 eV off the gap in the median, and up to 0.6. r²SCAN+rVV10's own gap is 1.34 eV, and direct."]}, "run_times": {"this_calculation": ["CAM-B3LYP single point (7 atoms, 75 k-points): 72 s on 16 vCPUs (Intel Xeon).", "The DFT code, double-range-separated hybrid single point with band energies (7 atoms, 75 k-points, bands at 5 k-points): 2.6 min on 16 vCPUs (Intel Xeon).", "Together these used 61 vCPU-minutes."]}}